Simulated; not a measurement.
{"formula": "Cd4Al6O12Te", "space_group": "I-43m", "property": "Seebeck coefficient against doping and temperature", "of": {"carriers": "electrons"}, "method": {"name": "Boltzmann equation at a constant relaxation time, on r²SCAN's bands with spin–orbit coupling", "program": "The DFT code and BoltzTraP2 26.3.1", "known_error": "In our only tests with gaps over 1 eV in r²SCAN, on three oxides and TiCoSb, whose gaps reach 2.2 eV, it fell short of all 14 measured coefficients, typically by a third."}, "notes": ["BoltzTraP2 interpolated the bands from 26 k-points that symmetry leaves distinct, and misses further points near the edges by about 2 meV.", "Each mass is that of one parabolic band with as many electrons and the same conductivity or Seebeck coefficient.", "While one sign of carrier conducts, the coefficient depends on how the relaxation time changes with energy, and not on its length. The second set of values has scattering in proportion to the density of states, which in doped crystals missed measurements by more, nearly always falling short, and sometimes had the wrong sign.", "The highest power factor is sought among the dopings of 10¹⁷ to 10²¹ per cm³ that give the coefficient the carriers' own sign, and leave the Fermi level within 0.5 eV of the gap.", "Doping only moves the Fermi level in the static crystal's bands, which is crude at 10²¹ per cm³. Phonon drag and polarons are left out, and whether the crystal can be so doped or so heated isn't calculated.", "The remaining notes are on the crystal's structure and ground state.", "The gap in r²SCAN is typically 20 to 30% too narrow, by our tests.", "With spin–orbit coupling a gap in r²SCAN is usually too narrow, so it needn't be nearer the real one than the gap without."], "caution": "Some of these results are doubtful; see the notes after them.", "values": {"net_doping_per_cm3": [1e+18, 1e+19, 1e+20, 1e+21], "seebeck_coefficient_microvolt_per_K": {"300 K": [-358, -173, -50, null], "600 K": [-449, -255, -95, null], "900 K": [-503, -307, -132, null]}, "seebeck_coefficient_with_scattering_by_density_of_states_microvolt_per_K": {"300 K": [-309, -132, -29, null], "600 K": [-398, -208, -60, null], "900 K": [-450, -256, -89, null]}, "conductivity_over_relaxation_time_1e18_per_ohm_m_s": {"300 K": [0.079, 0.78, 7.2, null], "600 K": [0.076, 0.75, 7.0, null], "900 K": [0.073, 0.72, 6.9, null]}, "fermi_level_above_the_conduction_band_bottom_eV": {"300 K": [-0.04, 0.03, 0.21, null], "600 K": [-0.14, -0.01, 0.2, null], "900 K": [-0.26, -0.07, 0.18, null]}, "conductivity_mass_in_electron_masses": {"300 K": [0.36, 0.36, 0.39, null], "600 K": [0.37, 0.38, 0.4, null], "900 K": [0.39, 0.39, 0.41, null]}, "seebeck_mass_in_electron_masses": {"300 K": [0.35, 0.35, 0.36, null], "600 K": [0.35, 0.36, 0.36, null], "900 K": [0.36, 0.36, 0.37, null]}, "highest_power_factor_over_relaxation_time_1e10_W_per_m_K2_s": {"300 K": 2.4, "600 K": 6.7, "900 K": 12}, "doping_at_that_power_factor_per_cm3": {"300 K": 2e+19, "600 K": 5e+19, "900 K": 9e+19}, "seebeck_coefficient_at_that_power_factor_microvolt_per_K": {"300 K": -131, "600 K": -136, "900 K": -137}, "gap_of_these_bands_eV": 3.0}, "structure": {"cell": {"a": 8.977}, "sites": [["Cd", "8c", 0.1799, 0.1799, 0.1799], ["Al", "12d", 0.25, 0.5, 0], ["O", "24g", 0.1436, 0.1436, 0.4207], ["Te", "2a", 0, 0, 0]], "relaxed_in": "r²SCAN", "starting_structure": "a calculated one from the Materials Project"}, "ground_state": {"method": "r²SCAN", "program": "dft", "energy_above_hull_meV_per_atom": 0, "magnetic_order": "none"}, "notes_on_the_results": {"notes": ["The bands have a gap of 3.00 eV, against a gap of 3.13 eV without spin–orbit coupling.", "Within 0.3 eV of their bottom, the conduction bands have minima at Γ (one valley).", "A null Seebeck coefficient at one doping is where the Fermi level would lie over 0.5 eV beyond the gap, which wasn't calculated."]}, "run_times": {"this_property": ["r²SCAN+SOC single point with band energies, 3 runs (23 atoms, 3×3×3 k-mesh): from 14 s (bands at 10 k-points) to 33 s (bands at 36 k-points) on 16 vCPUs (AMD EPYC), summing to 61 s.", "BoltzTraP2, band interpolation and Boltzmann transport (23 atoms, 26 bands, 26 irreducible k-points): 7 s on 4 vCPUs (Intel Xeon).", "BoltzTraP2, band interpolation and search for valleys (23 atoms, 26 bands, 26 irreducible k-points): 2 s on 4 vCPUs (Intel Xeon).", "Together these used 17 vCPU-minutes."]}}